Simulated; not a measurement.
{"formula": "CaPtZn2Si", "space_group": "Imm2", "property": "plasma frequency and Fermi velocity", "method": {"name": "r²SCAN", "program": "The DFT code and BoltzTraP2 26.3.1", "known_error": "In our tests on 28 metals, its plasma frequencies missed the measured ones by 13% in the median and were mostly too high, most of all in the magnets Fe and FeSn, at 1.7 and 2.6 times the measured."}, "notes": ["BoltzTraP2 interpolated the bands from 363 irreducible k-points. The sums over the Fermi surface are at 300 K, without spin–orbit coupling. The plasma frequency is Drude's, unscreened. All electrons are taken to have one mean free path λ, which isn't calculated. Correlations that make electrons heavier are left out."], "structure": {"cell": {"a": 4.098, "b": 4.148, "c": 10.474}, "sites": [["Ca", "2a", 0, 0, 0], ["Pt", "2b", 0, 0.5, 0.239], ["Zn", "2a", 0, 0, 0.3876], ["Zn", "2b", 0, 0.5, 0.7481], ["Si", "2a", 0, 0, 0.6199]], "relaxed_in": "r²SCAN", "starting_structure": "a calculated one from the Alexandria database"}, "values": {"plasma_frequency_eV": 5.74, "rms_fermi_velocity_1e5_m_per_s": 7.32, "resistivity_times_mean_free_path_1e-16_ohm_m2": 11.2, "lowest_plasma_frequency_eV": 5.35, "highest_plasma_frequency_eV": 6.29, "resistivity_times_mean_free_path_along_best_axis_1e-16_ohm_m2": 9.26, "resistivity_times_mean_free_path_along_worst_axis_1e-16_ohm_m2": 13.3}, "ground_state": {"method": "r²SCAN", "program": "dft", "energy_above_hull_meV_per_atom": 89, "magnetic_order": "none"}, "notes_on_the_results": {"notes": ["The plasma frequency is 6.29 eV along a, 5.53 along c and 5.35 along b, with a root mean square of 5.74. On their own k-mesh, these sums have 0.42 states per eV and atom at the Fermi level.", "The resistivity times λ is 9.26 × 10⁻¹⁶ Ω m² along a, 12.0 along b and 13.3 along c, with a harmonic mean of 11.2."]}, "run_times": {"this_property": ["r²SCAN single point with band energies, 3 runs (5 atoms, 480 k-points): from 19 s (bands at 152 k-points) to 44 s (bands at 320 k-points) on 4 vCPUs (Intel Xeon), summing to 86 s.", "BoltzTraP2, band interpolation and Boltzmann transport, 2 runs (5 atoms, 4 bands): 9 s (152 irreducible k-points) and 9 s (363 irreducible k-points) on 4 vCPUs (Intel Xeon).", "Together these used 6.9 vCPU-minutes."]}}